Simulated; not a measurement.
{"formula": "MgSi", "space_group": "Pnma", "property": "optical response and colour of a metal", "method": {"name": "r²SCAN", "program": "dft", "known_error": "In our tests on 21 metals, its reflectance near 633 nm missed the measured one by 4 percentage points in the median, but by 19 to 28 in copper, TiN and AuAl₂, and in an earlier test by 38 in VN."}, "notes": ["The spectrum is that of independent particles, without local fields or spin–orbit coupling. The free electrons' damping isn't calculated, but taken as 0.1 eV. The transitions between bands are smeared by 0.1 eV, and their lifetimes, which would smooth peaks and dips, are left out.", "A reflectance is a flat surface's at normal incidence, and the colour is that of its mirror reflection in daylight. They and ε are means over polarisations. The film is free-standing and has that mean ε, and the sunlight is AM1.5G. The sphere is far smaller than the wavelength, and a value for a range is a mean over photon energy.", "The lowest plasmon is taken as the first energy at which ε₁ rises through zero with an ε₂ under 2, or under 5 if that zero is sharp. The strongest peak of energy loss can lie far higher. Over 8 eV ε₁ often grazes zero, so the plasmon can be many eV wide, and another zero could have counted. Its energy hasn't been tested against measurement."], "caution": "The crystal's structure or ground state is in some doubt; see the notes after the results.", "values": {"unscreened_plasma_energy_of_free_electrons_eV": 3.21, "least_unscreened_plasma_energy_over_polarisations_eV": 2.5, "polarisation_of_plasmon_and_onset": "along c", "lowest_plasmon_eV": 15.17, "interband_onset_eV": null, "reflectance_percent": {"450 nm": 58, "550 nm": 55, "633 nm": 51, "650 nm": 51}, "permittivity_at_633_nm": {"ε1": 14, "ε2": 23}, "interband_ε2": {"0.5 eV": 7.1, "0.75 eV": 14, "1 eV": 13, "1.25 eV": 14, "1.5 eV": 27, "2 eV": 23, "3 eV": 26, "5 eV": 7.6}, "colour_CIELAB": {"L*": 79, "a*": -1, "b*": -3, "C*": 4}, "sunlight_absorbed_by_an_opaque_piece_percent": 47, "daylight_through_a_10_nm_film_percent": 16, "width_of_hyperbolic_range_eV": 0.08, "absorption_of_a_small_sphere_in_water_um2_per_um3": {"400 to 700 nm": 8.4, "700 to 1350 nm": 2.9}, "mean_interband_ε2_from_800_to_2500_nm": 15}, "structure": {"cell": {"a": 8.037, "b": 3.606, "c": 5.207}, "sites": [["Mg", "4c", 0.1653, 0.25, 0.1102], ["Si", "4c", 0.0597, 0.25, 0.616]], "relaxed_in": "r²SCAN", "starting_structure": "a guess, made by putting other elements into another crystal's structure, and relaxing or resizing it with learned potentials"}, "ground_state": {"method": "r²SCAN", "program": "dft", "energy_above_hull_meV_per_atom": 116, "magnetic_order": "none"}, "notes_on_the_results": {"notes": ["The free electrons' plasma energy is 3.21 eV (2.5 along a, 3.3 along b and 3.7 along c). The plasmon is given for light polarised along c, where the crystal conducts best. That polarisation's ε₁ first rises through zero at 0.69 eV, but with an ε₂ of 11 that is too damped to count as a plasmon. The lowest zero that is sharp, or has little loss, is the plasmon at 15.17 eV.", "Up to 8 eV, the mean ε₂ of the transitions between bands has local peaks of 27 at 1.6 eV and 29 at 2.7 eV. For light polarised along c, the ε₂ of the transitions between bands is already over 1 at 0.3 eV, the lowest energy that is looked at, so no onset is given. A clear window, in which it stays under 1 just above the plasmon, is looked for only where the plasmon lies under 5 eV.", "At 633 nm, depending on the polarisation, it reflects 50% along a, 52% along b and 51% along c, a contrast of 3 points by the unrounded values.", "Between 0.5 and 5 eV, a small sphere of it in water absorbs with its most prominent peak at 0.66 eV, where its cross-section for each volume is 5.3 μm² per μm³ and ε is −2.1 + 7.5i for the polarisation that absorbs most. By 5 eV that cross-section has risen further, to 48. The sphere's plasmon needs ε₁ near −3.5 and a small ε₂.", "From 0.50 eV to 0.58 eV the crystal is hyperbolic: ε₁ is negative for one polarisation and positive for another, and in both larger in size than ε₂. The loss matters least at 0.53 eV, where ε is 18 + 12i along a, −18 + 14i along b and −21 + 13i along c. Its lower end is set by the positive ε₁, and just beyond it ε is 13 + 14i along a. Its upper end is set by the negative ε₁, and just beyond it ε is −9.6 + 10i along b.", "The remaining notes are on the crystal's structure and ground state.", "Learned potentials relaxed some other structures of this formula and put them higher, and DFT didn't calculate them, so one may still be lower."]}, "run_times": {"this_property": ["r²SCAN single point with independent-particle optics (8 atoms, 384 k-points, 192-point k-mesh for the optics, 75 bands, k·p interpolation between the k-points): 53 s on 4 vCPUs (AMD EPYC)."]}}